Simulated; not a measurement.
{"fragment": "Ti(HN(CH3)2)(N(CH3)2)2Cp(NH)", "formula": "TiC11H25N4", "abbreviations": {"Cp": "cyclopentadienyl, C5H5"}, "face": "TiN(100)", "about": "Part of a network of reactions for the thermal atomic layer deposition of TiN on itself. The slab was cut from the crystal at rev-vdW-DF2's lattice (a = 4.230 Å), and is 6.4 Å thick, with its lowest 50% of atoms held and N and Ti outermost. In rev-vdW-DF2 it had the lowest surface energy of 6 endings with the film's own formula, of 6 low-index faces that aren't polar, each in its smallest cell. In rev-vdW-DF2's tests of this slab with Cl, CO and an adatom, a finer k-mesh than the energies' moved an energy of adsorption by up to 0.03 eV (1.4%), a wider cell (where the site was the same) by 0.010 eV (0.5%), and more held layers by 0.12 eV (6.2%), where the percentages are of those energies' mean size. Its low work function can bring the program's warning of density in the vacuum, but 7.5 Å more vacuum moved the energies of NH₃, NH₂ and Br by under 0.001 eV (0.1% of their binding). Vibrations are taken on a rigid slab, so by the reduced mass the stretch of a bond to one of its N, other than H's, can be a quarter or more too low.", "method": "Plane-wave PAW DFT. rev-vdW-DF2 made the structures and vibrations, from starts that learned potentials proposed, and r²SCAN+rVV10, optB88-vdW and RPBE are single points on those structures. optB88-vdW is close kin to rev-vdW-DF2, so their agreement shows little, and RPBE has no dispersion, so it binds large fragments too weakly. A star marks what is adsorbed. Each fragment is alone in its cell on a clean face, where a film that grows is crowded and rough. Energies are electronic, with no zero-point energy unless they say so. The slab is Ti60N60, with its lowest 60 atoms held, in a cell of 1.34 nm² by 27.5 Å, with a dipole correction. Its k-mesh is 2×2 shifted for structures and 2×2 shifted for energies, which are extrapolated from a Gaussian smearing of 0.2 eV. Each energy had a search for lower electronic states. rev-vdW-DF2's also tested for a magnet, and the other methods have spin only where it found one. Free molecules and solids were relaxed in rev-vdW-DF2 too, in cells and meshes of their own, and each method has one cutoff for them and the slab. Atoms count as bonded within 1.22 times the sum of their covalent radii plus 0.1 Å, and hollows of different stacking aren't told apart. Wavenumbers are with the slab held still, so by the reduced mass the stretch of a bond to one of its atoms is too low, by up to about half where that atom is much the lighter.", "search": "The learned potential PET-MAD relaxed 112 starts, which were made by docking it at random sites. It then tried 96 changes to the lowest. Another learned potential relaxed 144 more starts. DFT relaxed 4 of the proposed structures.", "known_errors": ["Against 9 binding energies of H, O and small molecules on Ru, Rh and Ir, derived from measurements, the mean absolute error was 0.33 eV (29% of the mean size) in rev-vdW-DF2, 0.49 (43%) in r²SCAN+rVV10, 0.33 (29%) in optB88-vdW and 0.29 (25%) in RPBE. In rev-vdW-DF2, all of them were too strong. RPBE's error is mostly that of NH₃ and two alkanes, which it binds too weakly or not at all. In rev-vdW-DF2, 7 differences between them of over 0.2 eV (0.61 on average) were 25% off, and 100% had the right sign. So rev-vdW-DF2 missed our pass mark (0.2 eV and 25%, with differences under 50% off and 85% right in sign). Trends between faces are barely tested. No measured case had a halogen, a precursor or a large ligand, or was on Mo or a compound.", "In all 26 whole reactions that were checked against tabulated enthalpies (of metal halides, carbonyls and RuO₄), all four methods put the way from the gaseous precursor to the film too far uphill, by a mean 1.6 to 1.9 eV a molecule (47% to 57% of the mean size). Their spread doesn't show this error, and how it's shared among the steps is unknown.", "A random 75 early fragments were searched again, about three times as hard and from another seed. In rev-vdW-DF2 that found a state over 0.1 eV lower (3% of a mean formation energy) in 6 of them, by at most 0.8 eV. The larger ones among them had had about 50 to 65 starts on PET-MAD, where later ones have 112."], "first_starts_that_became_something_else_on_PET-MAD": {"Ti(N(CH3)2)2Cp(NH)* + HN(CH3)2*": 47, "Ti(HN(CH3)2)(N(CH3)2)Cp(NH)* + N(CH3)2*": 19, "Ti(HN(CH3)2)(N(CH3)2)2(NH)* + (Cp)*": 10, "Ti(cyclo[CH(NH)CHCHCHCH])(HN(CH3)2)(N(CH3)2)2*": 4, "others": 3}, "formation_energy_eV": {"reaction": "Ti(solid) + 11 CH4(g) + 4 NH3(g) → Ti(HN(CH3)2)(N(CH3)2)2Cp(NH)* + 15.5 H2(g)", "rev-vdW-DF2": 6.89, "r²SCAN+rVV10": 7.54, "optB88-vdW": 6.16, "RPBE": 12.62, "range": "6.46 eV, 78% of their mean size (1.38 eV without RPBE)", "signs": "agree"}, "in_rev-vdW-DF2": {"bonded": "Ti to 1 N and 4 Ti; N to 1 Ti (×3); C to 1 Ti", "bonds_to_the_slab_Å": {"Ti1–N(s)": [2.05], "Ti1–Ti(s)": [2.88, 3.04, 3.08, 3.3], "N16–Ti(s)": [2.22], "N25–Ti(s)": [2.23], "C38–Ti(s)": [2.65], "N40–Ti(s)": [1.98]}, "own_bonds_Å": {"Ti1–N6": 2.6, "C2–N6": 1.47, "N6–C8": 1.48, "Ti1–N16": 2.21, "C12–N16": 1.46, "N16–C17": 1.47, "Ti1–N25": 2.24, "C21–N25": 1.47, "N25–C26": 1.47, "C30–C32": 1.41, "C32–C34": 1.41, "Ti1–C36": 2.64, "C34–C36": 1.41, "C30–C38": 1.43, "C36–C38": 1.43, "Ti1–N40": 1.84}, "bader_charge_e": -0.95, "bader_charges_e": {"Ti1": 1.83, "C2": 0.32, "N6": -0.97, "C8": 0.31, "C12": 0.32, "N16": -1.15, "C17": 0.3, "C21": 0.31, "N25": -1.14, "C26": 0.3, "C30": -0.1, "C32": -0.06, "C34": -0.07, "C36": -0.2, "C38": -0.21, "N40": -1.24}, "work_function_eV": {"clean": 3.18, "with_it": 2.97}, "d_band_centre_of_the_bonded_atoms_when_clean_eV": 0.79, "largest_move_of_a_slab_atom_Å": 0.22, "wavenumbers_cm-1": "61 70 73 93 101 106 118 129 131 150 159 167 172 188 190 207 220 231 236 244 248 257 271 279 280 294 297 314 325 342 365 372 413 427 448 470 489 497 503 598 601 646 661 687 708 719 761 819 843 852 864 904 917 943 983 997 1012 1016 1019 1047 1050 1058 1061 1072 1089 1100 1101 1105 1108 1126 1170 1188 1192 1225 1229 1340 1348 1355 1358 1387 1388 1389 1402 1411 1413 1415 1421 1423 1427 1428 1440 1441 1449 1454 1457 1461 1465 1472 2757 2768 2783 2816 2852 2865 2878 2885 2900 2903 2978 2995 3032 3043 3047 3052 3060 3065 3066 3069 3084 3114 3148 3352 3424", "poses_and_their_eV_above_it_on_the_structures_mesh": [["Ti to 1 N and 4 Ti; N to 1 Ti (×3); C to 1 Ti", 0.0], ["N to 1 Ti (×2); C to 1 Ti", 1.02], ["N to 1 Ti (×2)", 1.09]], "structure_Å": "Ti1 0.00 0.00 2.20; C2 -1.99 0.60 5.01; H3 -2.04 1.70 4.88; H4 -2.71 0.13 4.34; H5 -2.28 0.38 6.06; N6 -0.62 0.15 4.72; H7 -0.59 -0.87 4.82; C8 0.28 0.73 5.73; H9 1.29 0.32 5.65; H10 -0.08 0.55 6.76; H11 0.33 1.82 5.58; C12 -2.44 -1.95 2.70; H13 -2.97 -1.04 2.39; H14 -2.49 -2.04 3.81; H15 -2.98 -2.84 2.32; N16 -1.05 -1.94 2.23; C17 -0.44 -3.17 2.73; H18 0.61 -3.24 2.45; H19 -1.00 -4.06 2.35; H20 -0.50 -3.23 3.84; C21 0.59 3.04 2.77; H22 -0.44 3.07 2.42; H23 0.59 3.08 3.87; H24 1.12 3.97 2.44; N25 1.28 1.84 2.27; C26 2.64 1.92 2.81; H27 3.26 1.07 2.50; H28 3.14 2.85 2.46; H29 2.65 1.97 3.91; C30 3.07 -2.92 2.80; H31 3.74 -3.55 2.21; C32 2.51 -3.26 4.04; H33 2.58 -4.24 4.52; C34 1.83 -2.14 4.56; H35 1.32 -2.10 5.52; C36 1.95 -1.09 3.62; H37 1.81 -0.03 3.84; C38 2.72 -1.56 2.52; H39 3.32 -0.89 1.89; N40 -1.55 0.98 2.05; H41 -2.20 1.44 2.69; Ti(s) -1.63 1.03 0.06; Ti(s) 1.32 1.75 0.04; Ti(s) -0.89 -1.92 0.02; Ti(s) 2.09 -1.23 -0.04; N(s) 0.23 -0.09 0.17"}, "run_times": ["a search for a fragment's poses with the learned potential PET-MAD (161 atoms): 2,817 s on 16 vCPUs (AMD EPYC).", "relaxations with a learned potential, and not DFT (161 atoms): 46 s on one shared H100.", "rev-vdW-DF2 relaxation of a slab, 5 runs (120 to 161 atoms): 53 to 870 s each on 16 vCPUs (AMD EPYC, Intel Xeon).", "rev-vdW-DF2 single point on a slab, with a search for lower electronic states, 3 runs (120 to 161 atoms): 42 to 694 s each on 16 vCPUs (AMD EPYC).", "r²SCAN+rVV10 single point on a slab, with a search for lower electronic states, 2 runs (120 to 161 atoms): 223 to 413 s each on 16 vCPUs (AMD EPYC, Intel Xeon).", "optB88-vdW single point on a slab, with a search for lower electronic states, 2 runs (120 to 161 atoms): 58 to 94 s each on 16 vCPUs (AMD EPYC).", "RPBE single point on a slab, with a search for lower electronic states, 2 runs (120 to 161 atoms): 42 to 51 s each on 16 vCPUs (AMD EPYC).", "rev-vdW-DF2 force constants of an adsorbate by finite differences in the DFT code, 7 runs (161 atoms): 964 to 1,457 s each on 16 vCPUs (AMD EPYC)."]}